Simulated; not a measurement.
{"formula": "Cs2K2TiO4", "space_group": "I-42m", "property": "effective masses", "method": {"name": "r²SCAN+rVV10 without spin–orbit coupling or phonons, as the bare bands' conductivity masses, averaged over each edge's carriers at 300 K", "program": "The DFT code and BoltzTraP2 26.3.1", "known_error": "We have no test on bands as narrow as its holes', whose masses depend strongly on the functional, and whose real carriers often hop as small polarons, while in our tests the electrons' masses of 12 semiconductors were 8% off HSE06's."}, "notes": ["A carrier's mass is the harmonic mean over directions.", "The distance to the next band is the least at one k-point, among the states within 0.1 eV of the edge.", "Coordinates of k are in the reciprocal axes of the conventional cell.", "The remaining notes are on the crystal's structure and ground state.", "In a wide-gap oxide of Ti, V, Nb, Ta, Mo or W, the gap in r²SCAN+rVV10 is typically 0 to 15% below the measured edge of absorption, by our tests."], "structure": {"cell": {"a": 6.395, "c": 11.274}, "sites": [["Cs", "4e", 0, 0, 0.3111], ["K", "4c", 0, 0.5, 0], ["Ti", "2a", 0, 0, 0], ["O", "8i", 0.1655, 0.1655, 0.0934]], "relaxed_in": "r²SCAN+rVV10", "starting_structure": "a calculated one, made by putting other elements into a structure from the Materials Project or the Crystallography Open Database and relaxing it with the learned potential PET-OMat"}, "values": {"electron_mass_mₑ": 0.58, "electron_masses_by_direction_mₑ": {"in the ab plane": 0.57, "along c": 0.6}, "electron_density_of_states_mass_mₑ": 0.57, "effective_density_of_conduction_states_at_300_K_per_cm3": 1.1e+19, "conduction_bottom_at": "Γ", "distance_to_the_next_conduction_band_eV": 1.34, "hole_mass_mₑ": 7.2, "hole_masses_by_direction_mₑ": {"in the ab plane": 7.7, "along c": 6.4}, "hole_density_of_states_mass_mₑ": 8.9, "effective_density_of_valence_states_at_300_K_per_cm3": 6.7e+20, "valence_top_at": "zone-boundary point k = (0, 0, 1)", "distance_to_the_next_valence_band_eV": 0.0}, "ground_state": {"method": "r²SCAN+rVV10", "program": "dft", "energy_above_hull_meV_per_atom": 76, "magnetic_order": "none"}, "run_times": {"this_property": ["r²SCAN+rVV10 single point with band energies, 2 runs (9 atoms, 36 k-points): 13 s (bands at 30 k-points) and 23 s (bands at 51 k-points) on 4 vCPUs (Intel Xeon).", "r²SCAN+rVV10 single point with band energies, 3 runs (9 atoms, 36 k-points): from 9 s (bands at 108 k-points) to 16 s (bands at 320 k-points) on 16 vCPUs (Intel Xeon), summing to 36 s.", "BoltzTraP2, band interpolation and Boltzmann transport (9 atoms, 4 bands, 157 irreducible k-points): 3 s on 4 vCPUs (Intel Xeon).", "Together these used 12 vCPU-minutes."]}}